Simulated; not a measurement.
{"formula": "Sr3Ag4Si2", "space_group": "C2/m", "property": "relaxed structure and formation energy", "method": {"name": "r²SCAN", "program": "dft", "known_error": "On alloys and other crystals with few anions or none in our tests, it missed measured formation enthalpies by 0.05 eV per atom and volumes by 1.5% on average. Its competing phases and elements may have used any of our builds. Put on one zero, their energies agreed within 0.13 meV per atom in nine of ten, but about one magnetic run in fifty ended in another state."}, "notes": ["A learned potential took the relaxation's first steps, and DFT finished it. No distortion of lower symmetry was looked for, except any that an order of spins or orbitals brings, so the crystal may be unstable against one.", "The hull is built from a list of measured and predicted phases of these elements, in the same method. Most of those were relaxed by a learned potential and then loosely by DFT, which in a few left the potential's cell as it was.", "In our tests the cohesive energies of 22 transition metals missed by 0.4 eV per atom on average, and a compound carries its elements' errors in proportion.", "The states at the Fermi level are averaged over about 0.1 eV.", "A label such as Sr1 counts that element's sites, in the structure's order.", "The formation energy is relative to fcc Sr (ferromagnetic in r²SCAN, unlike the real metal; the moments lower that metal by about 8 meV per Sr atom), fcc Ag and diamond Si.", "Our list of phases has no other structure of this formula, so none was compared."], "values": {"formation_energy_eV_per_atom": -0.326, "energy_above_hull_meV_per_atom": 70, "cohesive_energy_eV_per_atom": 3.24, "band_gap_eV": 0.0, "states_at_fermi_level_per_eV_per_atom": 0.42, "unenhanced_sommerfeld_coefficient_mJ_per_K2_per_mol_of_atoms": 0.99, "density_g_per_cm3": 5.37, "volume_Å3_per_atom": 25.79, "magnetic_order": "none", "dimensions_of_bonding": 3, "is_polar": false, "nearest_neighbours_Å": {"Ag–Si": 2.5, "Sr–Ag": 3.28}, "neighbours": {"Sr1": "8 Ag (2 at 3.30, 4 at 3.34 and 2 at 3.52 Å) and 4 Si at 3.43 Å", "Sr2": "8 Ag at 3.28 to 3.59 Å and 4 Si (1 at 3.29, 1 at 3.31 and 2 at 3.47 Å)", "Ag1": "2 Si at 2.50 Å (130° apart), 1 Ag at 2.80 Å and 6 Sr at 3.28 to 3.47 Å", "Ag2": "1 Si at 2.54 Å, 2 Ag at 2.79 Å and 6 Sr at 3.34 to 3.59 Å", "Si": "3 Ag (2 at 2.50 and 1 at 2.54 Å) and 6 Sr at 3.29 to 3.47 Å"}, "lowest_mixture_of_other_formulas": [{"formula": "SrAg2", "space_group": "Imma", "share_of_atoms": 0.556, "formation_energy_eV_per_atom": -0.287, "structure_is_from": "the Materials Project"}, {"formula": "Sr2AgSi3", "space_group": "Fmmm", "share_of_atoms": 0.444, "formation_energy_eV_per_atom": -0.532, "structure_is_by_analogy": true}], "energy_above_that_mixture_meV_per_atom": 70}, "structure": {"cell": {"a": 11.681, "b": 4.528, "c": 8.954, "beta": 101.43}, "sites": [["Sr", "2a", 0, 0, 0], ["Sr", "4i", 0.33, 0, 0.3391], ["Ag", "4i", 0.0565, 0, 0.3761], ["Ag", "4i", 0.286, 0, 0.9306], ["Si", "4i", 0.3996, 0, 0.7163]], "relaxed_in": "r²SCAN", "before_relaxation": {"source": "a calculated one from the Alexandria database", "space_group": "C2/m", "cell": {"a": 11.746, "b": 4.563, "c": 9.021, "beta": 101.86}, "sites": [["Sr", "2a", 0, 0, 0], ["Sr", "4i", 0.3307, 0, 0.3395], ["Ag", "4i", 0.0569, 0, 0.3761], ["Ag", "4i", 0.2867, 0, 0.9298], ["Si", "4i", 0.3999, 0, 0.7165]]}}, "notes_on_the_results": {"notes": ["No lower state came from starting with parallel or opposed spins."]}, "run_times": {"relaxation_and_ground_state": ["The learned potential PET-MAD, first guess at the structure, which DFT may not use (9 atoms): 10 s on 4 vCPUs (AMD EPYC).", "r²SCAN single point, 4 runs (9 atoms): from 13 s (162 k-points, light settings) to 18 s (50 k-points, spin-polarised) on 4 vCPUs (AMD EPYC), summing to 58 s.", "r²SCAN single point, 9 runs: from 8 s (9 atoms, 162 k-points, spin-polarised, light settings) to 34 s (18 atoms, 96 k-points, spin-polarised, light settings) on 16 vCPUs (AMD EPYC), summing to 2.5 min.", "r²SCAN relaxation (9 atoms, 192 k-points, 5 steps): 17 s on 16 vCPUs (AMD EPYC).", "r²SCAN single point with band energies (9 atoms, 200 k-points, bands at 264 k-points): 13 s on 16 vCPUs (AMD EPYC).", "Together these used 52 vCPU-minutes."]}}